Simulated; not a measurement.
{"formula": "Si", "space_group": "Fd-3m", "property": "point defect", "of": {"defect": "Mg on Si's site"}, "method": {"name": "HSE06 supercell at one k-point, with the atoms relaxed from where r²SCAN left them after a search in PBEsol, and corrected for its size, with r²SCAN's changes of energy in a larger supercell of 128 atoms", "program": "VASP 6.6.1, with our DFT code for the band gap and the permittivities, our DFT code for the step to the valence-band top, and pydefect 0.10.1 for the correction", "known_error": "This sort of defect wasn't checked systematically, but donors' levels deeper than 0.1 eV were 0.3 eV from measured ones on average, and anion vacancies' 0.5 eV; those tests had no larger supercell and no relaxation in the hybrid. This method failed a later check on impurities of many sorts, though it would have passed without the cases in Ge. It missed 11 of 52 measured levels, and we allowed at most a fifth. With each missed one put at a band edge, it was off by 17% of the gap on average, and a guess of mid-gap by 24%. That leaves out 54 more, which it hadn't settled or hadn't been run for. Of the 33 in hosts other than Ge it missed 2, and was off by 9%, against that guess's 24%. Any check of this hybrid's levels against measurement, here or in the notes, used r²SCAN's step from the supercell's highest filled level to the valence-band top. None was repeated with the hybrid's own step, which is used here. That step is calculated in our DFT code, and is taken to be the same in VASP."}, "notes": ["Each charge's spin was chosen at a k-point that splits degenerate levels, and in PBEsol unless another came close there, so a higher one may be the true one. Only the nearest neighbours are listed, so longer bonds may be left out."], "caution": "Some of these results are doubtful; see the notes after them.", "values": {"host_band_gap_eV": 1.15, "stable_charges": null, "transition_levels": [{"charges": "+1/0", "above_valence_band_eV": null, "below_conduction_band_eV": null}, {"charges": "0/-1", "above_valence_band_eV": 0.6, "below_conduction_band_eV": 0.55}, {"charges": "-1/-2", "above_valence_band_eV": 0.99, "below_conduction_band_eV": 0.16}], "capture_of_a_carrier": {"charge_before": -1, "captures": "hole", "zero_phonon_line_eV": 0.6, "relaxation_energy_eV": 0.1, "mean_phonon_energy_meV": 42, "huang_rhys_factor": null, "classical_barrier_to_nonradiative_capture_eV": null, "emission_peak_if_radiative_eV": 0.49, "emission_width_at_300_K_eV": 0.19}}, "structure": {"origin_choice": 2, "cell": {"a": 5.444}, "sites": [["Si", "8a", 0.125, 0.125, 0.125]], "relaxed_in": "r²SCAN", "starting_structure": "a measured one from the Crystallography Open Database"}, "ground_state": {"method": "r²SCAN", "program": "our DFT code", "energy_above_hull_meV_per_atom": 0, "magnetic_order": "none"}, "notes_on_the_results": {"notes": ["Charges from +2 to −2 were calculated, in a supercell of 54 atoms whose images lie 11.5 Å apart. There, at one mean-value k-point, away from Γ, VASP relaxed 16 defect structures with PBEsol, and then, with r²SCAN, the best at each charge that the defect held. A relaxation stops, often at its first step in the second functional, once it is predicted to gain under 4 meV more in the first or 8 meV in the second, and that gain is counted. One that runs out of steps may have up to 50 meV left. The size correction (after Kumagai and Oba) uses a static permittivity of 11.7.", "VASP then relaxed the perfect cell and five of the defect's structures in HSE06, on the same lattice. The perfect cell's atoms hardly moved. The valence-band top is the perfect cell's highest level, moved by HSE06's own step from its k-point to the true top, and the gap of 1.1 eV is HSE06's by our DFT code. The step from the perfect cell's highest filled level to the valence-band top is 0.23 eV, by two HSE06 runs in our DFT code on r²SCAN's structures: the perfect supercell at its one k-point, and the crystal's own cell on a k-mesh. Having only one k-point shifts that level, usually downwards through the exact exchange, and counting the step from it cancels that error.", "A carrier is widely spread in the hybrid. In so small a cell its exchange with itself and the size correction then make its level too deep, so that isn't settled.", "With r²SCAN, VASP also relaxed the states that are stable or nearly so in a larger supercell, of 128 atoms whose images lie 15.4 Å apart, and corrected them likewise. That changed their energies by +0.04 eV at 0, 0.00 eV at −1 and −0.15 eV at −2. HSE06 wasn't run in that cell, and its energies at those charges are given the same changes. A still larger cell might move a level by up to as much again, either way.", "As the Fermi level rises through the gap, the defect's charge seems to go from +1 to 0, then −1, then −2. (+1/0) isn't settled, and came out 0.26 eV above the valence-band top and 0.88 eV below the conduction-band bottom. (0/−1) lies 0.60 eV above the valence-band top and 0.55 eV below the conduction-band bottom. (−1/−2) lies 0.99 eV above the valence-band top and 0.16 eV below the conduction-band bottom.", "Counting from the valence-band top, the study from r²SCAN's energies, in the same gap, has (0/−1) at 0.67 eV; (−1/−2) at 1.09 eV.", "At a charge of −2, it has 4 Si at 2.46 Å, where Si had 4 Si at 2.36 Å. At a charge of −1, with one unpaired electron and 53% of the atoms' spin on two Si, it has 4 Si at 2.47 to 2.53 Å, where Si had 4 Si at 2.36 Å. At a charge of 0, with two unpaired electrons and 51% of the atoms' spin on three Si, it has 4 Si at 2.51 to 2.59 Å, where Si had 4 Si at 2.36 Å. At a charge of +1, with one unpaired electron and 48% of the atoms' spin on three Si, it has 4 Si at 2.51 to 2.68 Å, where Si had 4 Si at 2.36 Å.", "The defect's own relaxation in HSE06 gained 0.02 eV at +2, 0.01 eV at +1, 0.01 eV at 0, 0.02 eV at −1 and 0.00 eV at −2. At a charge of +1 a carrier has a wide orbital, which in so small a cell gains up to 0.12 eV too much by exchange with itself, so it may be bound that much less.", "At a charge of −1 the defect can capture a hole from the valence-band top, which frees 0.60 eV. The atoms then move, by 0.9 amu^½ Å in mass-weighted distance, and give 0.10 eV to phonons, so the emission peaks at 0.49 eV. By the forces that set off that motion, the phonons' mean energy is 42 meV. That makes the band 0.16 eV wide at half its height in the cold, and 0.19 eV at 300 K. The classical barrier to capture and the Huang–Rhys factor are too sensitive to the small forces that were left on the initial structure to be given. Any error in HSE06's gap passes into these energies. Stiff modes rule the phonons' mean energy, so a Huang–Rhys factor made from it would be a lower bound. In our one test, HSE06 put the emission of C in GaN 0.6 eV too low.", "That near the conduction-band bottom, and at so high a charge, (−1/−2) may not lie in the gap at all, given the error of the correction for the cell's size.", "The remaining notes are on the crystal's structure and ground state.", "At its size, the gap in r²SCAN is typically 20 to 40% too narrow, by our tests, and can be under half the real one."]}, "run_times": {"this_property": ["Our DFT code, r²SCAN single point (2 atoms, 6×6×6 k-mesh): 5 s on 4 vCPUs (Intel Xeon).", "Our DFT code, HSE06 single point with band energies (2 atoms, 7×7×7 k-mesh, bands at 3 k-points): 4 s on 16 vCPUs (Intel Xeon).", "Our DFT code, r²SCAN single point with band energies (2 atoms, 432 k-points, bands at 4 k-points): 5 s on 4 vCPUs (Intel Xeon).", "Our DFT code, r²SCAN DFPT Γ-point phonons, permittivity and Born charges with their ground state (2 atoms, 7×7×7 k-mesh, 12×12×12 k-mesh for the density and further k-points of its own for the field's response): 14 s on 4 vCPUs (Intel Xeon).", "pydefect, finite-size charge corrections, 23 runs: 2 to 3 s each on 4 vCPUs, summing to 48 s.", "Our DFT code, HSE06 single point of the perfect supercell for the step to the valence-band top (54 atoms, 1 k-point): 28 s on 16 vCPUs (Intel Xeon).", "Our DFT code, HSE06 single point with band edges for the step to the valence-band top (2 atoms, 576 k-points): 12 s on 16 vCPUs (Intel Xeon).", "Its runs, timed or not, include those on the perfect crystal, and the semilocal search for the defect's structures."]}}